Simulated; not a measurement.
{"defect": "a vacancy of O", "place": "7.2 Å from the electrode's outer plane at interface 1, in the amorphous Al₂O₃", "stack": "amorphous Al₂O₃ between W(110) electrodes", "series": ["A vacancy of O, in a stack of amorphous Al₂O₃ between W(110) electrodes, by its depth"], "model": "The clean cell has 245 atoms and an area of 114 Å², with sides of 10.4 and 11.0 Å. It repeats the electrode and the oxide with no vacuum, so it's a shorted capacitor with two interfaces, whose outer planes of metal are 18.2 Å apart. The electrode is 5 atomic planes of bcc W(110). It has r²SCAN's lattice. The oxide has its exact formula, with no further oxygen for the electrode. So thin a glass lies partly in layers along the electrodes. The learned potential PET-MAD melted the oxide and cooled it over 19 ps to its bulk's density, with springs that kept the electrode whole and the layers from mixing. r²SCAN took the lowest of 3 such stacks, tried 42 local disturbances on it (none of the last round lowered it by over 0.06 eV), and relaxed its atoms and period. It is one model, and a real interface has many structures. A barrier comes from a straight line through the oxide's inner potentials, extended towards the metal, though in a glass they can bend. ", "method": "Plane-wave PAW DFT in our DFT code, with waves that fade out about a cutoff of 510 eV and end at 561, a shifted 2×2×1 k-mesh and 0.2 eV of Gaussian smearing, extrapolated to none. The meta-GGA r²SCAN and the screened hybrid HSE06 each relaxed all the atoms, and the meta-GGA LAK is a single point on r²SCAN's structures. Each functional's last run had a search for lower electronic states, and a free spin unless a note says otherwise. A hybrid gives the oxide the widest gap of these, and is the least suited to the metal. The learned potential PET-MAD relaxed 17 starts at this site. r²SCAN relaxed 4 of the resulting forms and the unrelaxed site, and then the lowest with its ions moved as for a higher and a lower charge. HSE06 began from r²SCAN's lowest, from any near rival of another charge, from the unrelaxed site, and with those moves if a level lay near the Fermi level. Before r²SCAN's lowest form was chosen, another learned potential relaxed 64 distortions of the best so far, which gave no new form to try. The lattice is the clean stack's. Every formation energy includes r²SCAN's step to a 4×4×1 mesh, which is +0.02 eV. The oxide's band edges are its bulk's in the same functional, lined up by the potential at its inner atoms. A glass's lie in the tails of its bands. The cell is neutral, so any charge on the defect comes from the electrodes, whose Fermi level sets it. Every value is for this cell's 8.8 × 10¹³ defects per cm², with no correction to a lone defect. Inside the oxide that density favours smaller charges, lowers a positive defect's levels and raises a negative one's. No value has vibrations or temperature.", "known_errors": "Against 10 measured barriers for electrons, in stacks with stoichiometric interfaces, HSE06 was 1.34 eV off on average (42% of their size), mostly too low. That failed our check, as it did no better between like cases than predicting no change. Against 8 measured barriers for electrons, in stacks with oxidised interfaces, HSE06 was 0.80 eV off on average (25% of their size), mostly too low. That failed our check, as it did no better between like cases than predicting no change. A defect's shift of the barrier had the measured sign in 9 of 9 cases in HSE06, as a median over sites, though 7 of those medians were under 0.1 eV. No formation energy or size of a shift was checked. Where this model's barriers differ from a real gate's, a defect inside the oxide can take another charge there, and its energy differs by about its charge times that. In r²SCAN, doubling the cell's area (at one k-point) lowered the formation energies of charged defects inside the oxide by 0.07 to 0.21 eV in HfO₂ (four cases, averaging 3.5% of their mean size) and by 0.4 to 0.5 eV in SiO₂ (three, 23%). It moved two in amorphous Al₂O₃ by −0.1 and +0.7 eV, the second of which had rebuilt the small cell's glass, and two at an interface by up to 0.06 eV. A harder search, from other random starts, agreed within 0.02 eV in 22 of 23 sampled cases, and lowered one O vacancy in a glass by 1.4 eV (23%). Both used only PET-MAD. Further starts from another learned potential lowered 5 of 50 cases by over 0.1 eV, by a median of 0.4 eV (19%) and up to 4.8, and the method says whether this case had those. No search annealed, so a lower form can still be missed, above all in a glass.", "notes": ["In HSE06, LAK and r²SCAN the program warned that some Bader basins are unstable, as they can be in a metal, so those atoms' charges are less sure."], "conventions": "A formation energy exchanges atoms with O₂ molecules. Edges and peaks count from the Fermi level, and the near atoms' places from the defect, with z rising through the oxide from interface 1 to 2. The barrier runs from the Fermi level to the oxide's conduction edge, and HSE06's is for its own relaxed stack. The bands' shift fades towards a far electrode because the two are shorted. A peak is one in the density of Kohn–Sham states on the oxide's atoms near the defect, between −5 and +2.8 eV, and isn't a charge transition level. An orbital of both spins that lay wholly on those atoms would count as two states. The defect's charge state counts from the clean site, and is inferred from the count of electrons, the spin and the electrode's gain of Bader electrons, where those agree. Other charge states are given if they were found within 0.7 eV in r²SCAN, or 0.35 in HSE06. The electrode's gain is a tenth to four fifths of the charge, since the oxide's polarisation offsets part of it, and its outer layer can take part. The energy of moving this site's O atom elsewhere is the vacancy's formation energy plus that of the O in its new place, in a separate cell with r²SCAN's structure, so the two don't interact. A negative scavenging energy means that the electrode's interior would take it.", "the_site_in_the_clean_stack_in_r²SCAN": [{"atom": "O222", "bonds_angstrom": ["Al 1.80", "Al 1.84", "Al 1.89"], "bader_charge": -1.73}], "formation_energy_eV": {"HSE06": 6.33, "LAK": 6.76, "r²SCAN": 6.64}, "inferred_charge_state": {"HSE06": "0", "LAK": "0", "r²SCAN": "0"}, "scavenging_energies_eV": {"between the electrode's inner atoms": {"HSE06": 7.04, "LAK": 7.5, "r²SCAN": 6.95}}, "agreement_of_the_functionals": {"formation_energy": "the same sign in all, with a spread of 0.43 eV, or 7% of its mean size"}, "relaxed_structure": {"HSE06": {"bonds_angstrom": {"Al224": {"O240": 1.81, "O243": 1.85, "O144": 1.86, "Al190": 2.74}, "Al190": {"O85": 1.77, "O94": 1.83, "O195": 1.83, "Al224": 2.74}, "Al163": {"O243": 1.81, "O87": 1.87, "O147": 1.87, "O160": 1.9, "O162": 1.98}}, "distances_across_the_vacancy_angstrom": {"Al224–Al163": {"now": 2.96, "clean": 3.04}, "Al190–Al163": {"now": 3.45, "clean": 3.18}, "Al224–Al190": {"now": 2.74, "clean": 3.32}}, "new_bonds_between_host_atoms_angstrom": {"Al91–O231": 1.97, "Al163–O243": 1.81, "Al190–Al224": 2.74}, "broken_bonds_angstrom": {"Al165–O243": 2.91, "Al218–O231": 3.34}, "largest_move_of_a_host_atom_angstrom": {"within 5 Å": 1.16, "beyond": 0.38}, "near_atoms_angstrom": {"Al224": [-1.3, -0.07, 0.55], "Al190": [1.34, -0.54], "O243": [-1.33, -0.35, -1.28], "Al163": [0.17, 0.39, -1.98], "O147": [1.03, -1.27, -2.06], "O87": [1.61, 1.5, -1.57], "O144": [-2.25, 1.52, 0.42], "O94": [1.59, -2.22, 0.45], "Al198": [0.49, -2.57, -0.95], "O240": [-2.08, -1.59, 1.12], "O85": [2.76, 0.39, 0.65], "O162": [-0.71, 2.16, -2.07], "O195": [1.37, -0.35, 2.96], "O138": [-1.23, -2.93, -0.94], "O112": [-1.56, 0.15, 2.95], "Al91": [-2.38, -1.8, -1.79], "Al186": [3.01, 1.84, -0.42], "O160": [0.07, 0.5, -3.88]}}, "r²SCAN": {"bonds_angstrom": {"Al224": {"O240": 1.81, "O243": 1.86, "O144": 1.86, "Al190": 2.74}, "Al190": {"O85": 1.77, "O94": 1.83, "O195": 1.83, "Al224": 2.74}, "Al163": {"O243": 1.81, "O87": 1.87, "O147": 1.87, "O160": 1.9, "O162": 1.99}}, "distances_across_the_vacancy_angstrom": {"Al224–Al163": {"now": 2.95, "clean": 3.04}, "Al190–Al163": {"now": 3.44, "clean": 3.18}, "Al224–Al190": {"now": 2.74, "clean": 3.31}}, "new_bonds_between_host_atoms_angstrom": {"Al91–O231": 1.98, "Al163–O243": 1.81, "Al190–Al224": 2.74}, "broken_bonds_angstrom": {"Al165–O243": 2.9, "Al218–O231": 3.32}, "largest_move_of_a_host_atom_angstrom": {"beyond": 0.37}}}, "other_minima_without_the_electronic_search": {"HSE06": [{"eV_higher": 0.51}], "r²SCAN": [{"eV_higher": 0.49}]}, "electrons": {"HSE06": {"those_edges_as_the_layer_of_defects_shifts_them_eV": {"valence": -3.76, "conduction": 1.68}, "peaks_that_it_adds_in_that_gap": [{"eV": -1.52, "state": "filled", "states_on_the_near_atoms": 1.8, "mostly_on": ["Al190", "Al224"]}], "bader_electrons_gained_by_the_electrode": 0.02, "bader_charges": {"Al224": 1.88, "Al190": 1.75, "Al163": 2.57}, "their_changes_from_the_clean_stack": {"Al224": -0.7, "Al190": -0.82, "Al163": -0.01}, "spin_on_the_near_atoms_muB": 0.0, "shift_of_the_oxide's_bands_eV_by_distance_from_that_interface": {"3 Å": 0.08, "7 Å": 0.23, "10 Å": 0.26, "12 Å": 0.2, "15 Å": 0.1}}, "LAK": {"those_edges_as_the_layer_of_defects_shifts_them_eV": {"valence": -3.06}, "peaks_that_it_adds_in_that_gap": [{"eV": -1.32, "state": "filled", "states_on_the_near_atoms": 1.8, "mostly_on": ["Al190", "Al224"]}], "bader_electrons_gained_by_the_electrode": -0.03, "bader_charges": {"Al224": 2.23, "Al190": 1.72, "Al163": 2.59}, "their_changes_from_the_clean_stack": {"Al224": -0.37, "Al190": -0.87, "Al163": -0.01}, "spin_on_the_near_atoms_muB": 0.0, "shift_of_the_oxide's_bands_eV_by_distance_from_that_interface": {"3 Å": 0.05, "7 Å": 0.21, "10 Å": 0.22, "12 Å": 0.18, "15 Å": 0.08}}, "r²SCAN": {"those_edges_as_the_layer_of_defects_shifts_them_eV": {"valence": -3.02, "conduction": 1.36}, "peaks_that_it_adds_in_that_gap": [{"state": "filled", "states_on_the_near_atoms": 1.8, "mostly_on": ["Al190", "Al224"]}], "bader_electrons_gained_by_the_electrode": 0.0, "bader_charges": {"Al224": 1.89, "Al190": 1.74, "Al163": 2.58}, "their_changes_from_the_clean_stack": {"Al224": -0.7, "Al190": -0.84, "Al163": -0.01}, "spin_on_the_near_atoms_muB": 0.0, "shift_of_the_oxide's_bands_eV_by_distance_from_that_interface": {"3 Å": 0.06, "7 Å": 0.21, "10 Å": 0.22, "12 Å": 0.18, "15 Å": 0.08}}}, "in_a_second_code": {"about": "r²SCAN single points in VASP at 600 eV, on the same structures and 2×2×1 mesh, with and without spin, and with its own molecules' energies and our DFT code's step to the denser mesh.", "formation_energy_eV": 6.66}, "run_times": ["search of the defect's forms with the learned potential PET-MAD, 3 runs (244 to 246 atoms): 275 to 319 s each on 16 vCPUs (AMD EPYC, Intel Xeon).", "relaxation with r²SCAN in our DFT code, 15 runs (245 to 246 atoms): 70 to 764 s each on 16 vCPUs (AMD EPYC, AMD EPYC 9755, Intel Xeon, Intel Xeon 6975P-C, Intel Xeon Platinum 8488C).", "single point with r²SCAN in our DFT code, 5 runs (244 to 246 atoms): 233 to 1,495 s each on 32 vCPUs (AMD EPYC, AMD EPYC 9755, Intel Xeon).", "relaxation with r²SCAN in our DFT code, 7 runs (244 atoms): 231 to 1,001 s each on 32 vCPUs (AMD EPYC, AMD EPYC 9755, Intel Xeon).", "relaxations with a learned potential, and not DFT, 3 runs (244 to 246 atoms): 9 to 14 s each on one shared H100.", "single point with r²SCAN in our DFT code, 4 runs (244 to 246 atoms): 13 to 34 s each on one H100.", "relaxation with r²SCAN in our DFT code, 2 runs (245 atoms): 15 to 17 s each on one H100.", "single point with HSE06 in our DFT code (245 atoms): 130 s on one H200.", "relaxation with HSE06 in our DFT code, 6 runs (244 to 245 atoms): 26 to 68 s each on one H100.", "single point with HSE06 in our DFT code, 4 runs (244 to 246 atoms): 126 to 156 s each on one H100.", "single point with LAK in our DFT code, 3 runs (244 to 245 atoms): 641 to 1,406 s each on 32 vCPUs (AMD EPYC, AMD EPYC 9755).", "survey of an interstitial's places with the learned potential PET-MAD, 2 runs (246 atoms): 132 to 157 s each on 16 vCPUs (AMD EPYC).", "single point with LAK in our DFT code, 2 runs (246 atoms): 48 s each on one H100.", "single point with PBEsol in our DFT code (245 atoms): 184 s on 32 vCPUs (AMD EPYC).", "single point with PBEsol in our DFT code, 2 runs (246 atoms): 23 s each on one H100."]}